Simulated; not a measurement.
{"formula": "CuIn3Sn", "space_group": "C2/m", "property": "plasma frequency and Fermi velocity", "method": {"name": "r²SCAN", "program": "The DFT code and BoltzTraP2 26.3.1", "known_error": "In our tests on 28 metals, its plasma frequencies missed the measured ones by 13% in the median and were mostly too high, most of all in the magnets Fe and FeSn, at 1.7 and 2.6 times the measured."}, "notes": ["BoltzTraP2 interpolated the bands from 14663 irreducible k-points. The sums over the Fermi surface are at 300 K, without spin–orbit coupling. The plasma frequency is Drude's, unscreened. All electrons are taken to have one mean free path λ, which isn't calculated. Correlations that make electrons heavier are left out.", "The remaining notes are on the crystal's structure and ground state.", "r²SCAN puts grey tin, the reference for Sn, about 0.1 eV per atom too far below white tin, the metal (against the real difference in Mehl et al., arXiv:2010.07168). So a metal's formation energy can be about 0.1 eV too high for each Sn atom, as our fit to measured intermetallics also finds, with a wide scatter. That changes its energy above the hull only where elemental Sn is a competing phase."], "caution": "The crystal's structure or ground state is in some doubt; see the notes after the results.", "structure": {"cell": {"a": 21.068, "b": 3.404, "c": 6.535, "beta": 91.16}, "sites": [["Cu", "4i", 0.0543, 0, 0.4235], ["In", "4i", 0.1204, 0, 0.0721], ["In", "4i", 0.2381, 0, 0.7953], ["In", "4i", 0.347, 0, 0.5071], ["Sn", "4i", 0.4696, 0, 0.2408]], "relaxed_in": "r²SCAN", "starting_structure": "a calculated one from the Alexandria database"}, "values": {"plasma_frequency_eV": 6.66, "rms_fermi_velocity_1e5_m_per_s": 10.3, "resistivity_times_mean_free_path_1e-16_ohm_m2": 12.0, "lowest_plasma_frequency_eV": 6.17, "highest_plasma_frequency_eV": 6.99, "resistivity_times_mean_free_path_along_best_axis_1e-16_ohm_m2": 10.8, "resistivity_times_mean_free_path_along_worst_axis_1e-16_ohm_m2": 14.2}, "ground_state": {"method": "r²SCAN", "program": "dft", "energy_above_hull_meV_per_atom": 92, "magnetic_order": "none"}, "notes_on_the_results": {"notes": ["The plasma frequency is 6.99 eV along b, 6.80 at 8° from c and 6.17 at 8° from the normal to the bc plane, with a root mean square of 6.66. On their own k-mesh, these sums have 0.38 states per eV and atom at the Fermi level.", "The resistivity times λ is 10.8 × 10⁻¹⁶ Ω m² along b, 11.6 at 4° from the normal to the ab plane and 14.2 at 4° from a, with a harmonic mean of 12.0.", "The remaining notes are on the crystal's structure and ground state.", "The crystal's relaxation moved far from the starting structure."]}, "run_times": {"this_property": ["r²SCAN single point with band energies, 24 runs (10 atoms, 225 k-points): from 9 s (bands at 104 k-points) to 57 s (bands at 1,316 k-points) on 16 vCPUs (AMD EPYC), summing to 14 min.", "BoltzTraP2, band interpolation and Boltzmann transport, 4 runs (10 atoms, 9 bands): from 15 s (104 irreducible k-points) to 32 s (1,825 irreducible k-points) on 4 vCPUs (Intel Xeon), summing to 83 s.", "BoltzTraP2, band interpolation and Boltzmann transport, 2 runs (10 atoms, 9 bands): 73 s (5,264 irreducible k-points) and 11 min (14,663 irreducible k-points) on 32 vCPUs.", "Together these used 10 vCPU-hours."]}}